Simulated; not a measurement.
{"formula": "La2RhZn2", "space_group": "C2/m", "property": "orbital make-up of the electronic states", "method": {"name": "r²SCAN, with Löwdin's projections of the states", "program": "our DFT code", "known_error": "In our tests on 61 crystals, our DFT code and VASP agreed within 0.05 eV on a centre and 1 point on a share nine times in ten, but another choice of orbitals often changes a share by 10 to 60% of itself, and typically moves a centre by 0.1 eV, or by 0.3 for an early metal's d and 0.7 for a metal's p."}, "notes": ["Our DFT code projects the states on free atoms' orbitals, made orthogonal by Löwdin's method, and our own script averages over energy, so counts and shares are approximate.", "A shell's centre is the mean energy of the middle 80% of its filled states, over all its element's atoms, and its marks are the means around their 10% and 90% points. Its count includes its share of the bonds, so a formally empty shell has one too.", "In our tests against measurement (in arXiv:1505.05245 and arXiv:2007.11150), r²SCAN put the d states of Zn and Cd 1.6 to 3.2 eV too high.", "Energies are from the Fermi level, and states are counted down to −12 eV, or −17 for La 5d and Zn 3d. A shell may have gaps between its marks, so its centre is a mean and needn't be a level. Weight in a distant band can pull a mark far out, and the centre too.", "Densities of states are of both spins, and are converged to about 5%, except beside narrow peaks and in dips. Those at the Fermi level are averaged over about 0.1 eV, so beside a steep edge they take in its tail.", "The rest of the states lies in shells that aren't named, such as most elements' outer s, or in no orbital, as between the atoms. Most metals' empty p shells aren't projected on, so their neighbours' counts and shares take in part of that weight.", "The d shell of La is wide enough to take in part of the neighbours' states, so its weight in the filled states and at the Fermi level can be too high.", "The f shell of La is empty in the free atom, so its count is mixed in from other states, and its weight in the filled states and at the Fermi level depends much on the projection."], "values": {"filled_shells": {"La 5d": {"electrons_per_atom": 2.4, "centre_eV": -1.93, "lower_mark_eV": -4.8, "upper_mark_eV": -0.2}, "La 4f": {"electrons_per_atom": 0.2, "centre_eV": -1.71, "lower_mark_eV": -4.0, "upper_mark_eV": -0.2}, "Rh 4d": {"electrons_per_atom": 8.5, "centre_eV": -2.51, "lower_mark_eV": -3.6, "upper_mark_eV": -1.7}, "Zn 3d": {"electrons_per_atom": 9.9, "centre_eV": -7.31, "lower_mark_eV": -7.6, "upper_mark_eV": -7.1}}, "states_at_the_fermi_level_per_eV_per_atom": 0.72, "mean_states_per_eV_per_atom_in_ranges_from_the_fermi_level": {"−1.5 to 0 eV": 0.54, "−0.3 to 0 eV": 0.67, "0 to 0.3 eV": 0.76, "0 to 1.5 eV": 0.9}, "shares_at_the_fermi_level_percent": {"La 5d": 60, "Rh 4d": 7, "La 4f": 6, "Zn 3d": 1, "the rest": 27}, "states_at_the_fermi_level_per_eV_per_atom_of_its_element": {"La 5d": 1.07, "La 4f": 0.1, "Rh 4d": 0.26, "Zn 3d": 0.01}}, "structure": {"cell": {"a": 11.487, "b": 3.957, "c": 12.104, "beta": 117.52}, "sites": [["La", "4i", 0.0762, 0, 0.36], ["La", "4i", 0.2097, 0, 0.1215], ["Rh", "4i", 0.2747, 0, 0.6975], ["Zn", "4i", 0.3826, 0, 0.414], ["Zn", "4i", 0.4902, 0, 0.1127]], "relaxed_in": "r²SCAN", "starting_structure": "a calculated one from the Alexandria database"}, "ground_state": {"method": "r²SCAN", "program": "our DFT code", "energy_above_hull_meV_per_atom": 19, "magnetic_order": "none"}, "repeats": [{"of": "the analysis of the shells", "report": ["Our own script projected VASP's r²SCAN states of our DFT code's structure on free atoms' orbitals, made orthogonal by Löwdin's method, so counts and shares are approximate.", "Filled states per atom, of the shells that this analysis covers, with their centre, and in brackets their mean energies around the 10% and the 90% mark: La 5d, 2.4 electrons at −1.92 eV (−4.70 to −0.25); La 4f, 0.2 electrons at −1.75 eV (−4.04 to −0.22); Rh 4d, 8.4 electrons at −2.51 eV (−3.60 to −1.74); Zn 3d, 9.9 electrons at −7.32 eV (−7.62 to −7.13).", "Energies are from the Fermi level, and states are counted down to −12 eV, or −17 for La 5d and Zn 3d. A shell may have gaps between its marks, and a little weight in a distant band can pull either one far out. The d shell of La is wide enough to take in part of its neighbours' states, so its count can be too high. The f shell of La is empty in the free atom, so what is counted in it is mixed in from other states, and depends much on the projection."]}, {"of": "the analysis of the Fermi level", "report": ["Our own script projected VASP's r²SCAN states of our DFT code's structure on free atoms' orbitals, made orthogonal by Löwdin's method, so counts and shares are approximate.", "States at the Fermi level, per eV and per atom of each element: La 5d 1.079, La 4f 0.105, Rh 4d 0.257 and Zn 3d 0.009. So the states there are 60% La 5d, 6% La 4f, 7% Rh 4d and 26% in other orbitals. The d shell of La is wide enough to take in part of its neighbours' states, so its share can be too high. The f shell of La is empty in the free atom, so its share depends much on the projection.", "All the states, of both spins, per eV and atom: 0.718 at the Fermi level. Below it they average 0.668 over 0.3 eV and 0.539 over 1.5 eV, and above it 0.759 and 0.900.", "Within 1.5 eV of the Fermi level, and averaged over about 0.1 eV, that density is highest (1.12) at the upper end of that range. It is lowest (0.28) at −1.35 eV."]}], "notes_on_the_results": {"notes": ["Within 1.5 eV of the Fermi level the density of states, per eV and atom and averaged over about 0.1 eV, is highest (1.13) at the upper end of that range. Within 1.5 eV of the Fermi level it is lowest (0.27) at −1.35 eV."]}, "run_times": {"this_property": ["Our DFT code, r²SCAN single point with density of states (10 atoms, 10×10×10 k-mesh, 18×18×18 k-mesh for the density of states): 3.9 min on 16 vCPUs (AMD EPYC)."]}}